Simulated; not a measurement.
{"formula": "BaCaLa2Se4", "space_group": "P2/m", "property": "band gap", "method": {"name": "HSE06, without phonons or spin–orbit coupling", "program": "dft", "known_error": "In our tests HSE06 closed several narrow gaps, of up to 0.3 eV, and an optical one of 0.75 eV. A zero can also be false where the real crystal has a lower symmetry."}, "notes": ["The calculation keeps the crystal's symmetry, so it could miss a gap that needs orbitals or charges to order, or atoms to pair."], "structure": {"cell": {"a": 7.542, "b": 4.326, "c": 7.605, "beta": 109.03}, "sites": [["Ba", "1a", 0, 0, 0], ["Ca", "1e", 0.5, 0.5, 0], ["La", "1f", 0, 0.5, 0.5], ["La", "1g", 0.5, 0, 0.5], ["Se", "2m", 0.2628, 0, 0.7505], ["Se", "2n", 0.2662, 0.5, 0.2599]], "relaxed_in": "r²SCAN+rVV10", "starting_structure": "a calculated one from the Alexandria database"}, "values": {"band_gap_eV": 0.0}, "ground_state": {"method": "r²SCAN+rVV10", "program": "dft", "energy_above_hull_meV_per_atom": 72, "band_gap_eV": 0.0, "magnetic_order": "none"}, "run_times": {"this_property": ["HSE06 single point with band energies (8 atoms, 72 k-points, bands at 9 k-points): 36 s on 16 vCPUs (AMD EPYC)."]}}